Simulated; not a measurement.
{"material": "amorphous Er₀.₅Sc₀.₅O₀.₉₁N₀.₃₉ on GaAs", "family": "amorphous insulators on silicon, germanium and other cubic channels", "design": {"channel": "GaAs", "host": "Sc", "guest": "Er", "share": 0.5, "nitrogen": 0.3}, "what": "one periodic stack of amorphous Er₀.₅Sc₀.₅O₀.₉₁N₀.₃₉ and GaAs(001), with two interfaces", "formula": "Er29Ga48Sc29As40N26O60", "method": "A stack is periodic, with two abrupt interfaces on GaAs(001), and has no native oxide, interlayer, hydrogen or fixed charge. Both of the channel's faces end in Ga. The insulator has just enough extra anions to take the electrons of the faces' cut bonds. The insulator was melted and quenched between the faces by the learned potential PET-MAD, with every mass set to 25 u, under restraints that keep the channel whole, its back bonds free of anions, the anions apart and the film unpolarised. Then r²SCAN relaxed it for up to about eight steps at one k-point, with the channel's inner planes held, and lined up the two sides by the potentials at their atoms. The insulator's edges are medians over 6 cells of the glass alone, which PET-MAD quenched and r²SCAN relaxed. They are from PBE0 with 1/ε∞ of exact exchange, in one snapshot of PET-MAD's zero-point and 300 K vibrations. The channel's edges are HSE06's at r²SCAN's lattice, with the valence edge raised as spin–orbit coupling raises r²SCAN's. The code is our DFT code, but for the channel's lattice and spin–orbit shift and the glass's ε∞, which are VASP's.", "check_against_measurements": {"summary": "This method failed its check, against internal photoemission from one group on 12 channels and photoemission from seven groups on silicon. Between channels, a change in the insulator's conduction edge over the channel's valence edge was 0.68 eV off (root mean square), where 0.5 was allowed and predicting no change gives 0.70. A change of insulator was 0.69 eV off for electrons, against 0.64, and 0.87 for holes, against 0.92. Without silica, both were about twice as far off as predicting no change. Against internal photoemission, the conduction edges of insulators other than silica lay 0.5 eV too low on silicon, on average, and 0.5 eV too high on germanium. Barriers for holes were 0.7 eV too high on average, and Al₂O₃'s and HfO₂'s on silicon 0.9 to 2.3 eV too high. Nine of the alloy channels weren't compared, SiGe among them. The channel's gap, which the barrier for electrons subtracts, is unchecked, as are the density, the permittivity and the bonds.", "properties": {}}, "known_limit": "Where our DFT code holds a lanthanide's 4f shell in the core, it uses pslibrary's PAW files with an added f projector. That projector was set by agreement with VASP, so a repeat in VASP isn't wholly independent.", "caveats": ["The potential feels no long-range field, and it sets where the ions near the interface end up, and so the interface's dipole. Melting eight pairs again in r²SCAN moved their mean barriers by up to 0.7 eV, and the standard errors leave that out.", "A stack has a gap if r²SCAN gives it over 0.3 eV at its one k-point. The others are averaged in, and the mean is unsound if they are the majority.", "The learned potential treated Er as Y. DFT has Er with its 4f shell in the core, so the edges leave out any 4f levels.", "By our own rule, a cell is partly crystallised if its cations' strongest Bragg peak is over half a perfect crystal's. Glassy ones have 0.15 to 0.4 of it, and some lie between.", "The hybrid's gaps of these glasses can miss those of real films by about 2 eV either way. Silica's is 9.9 eV against a measured 8.9 (Afanas'ev and Stesmans, 2000)."], "this_stack": {"electron_barrier_ev": 1.137, "hole_barrier_ev": 1.366, "r2scan_gap_at_one_k_point_ev": 1.577}, "mean_of_all_stacks": {"electron_barrier_ev": 1.32, "hole_barrier_ev": 1.184, "percent_with_a_gap": 80.0}, "partly_crystallised": false, "strongest_bragg_peak_of_the_cations": 0.269, "mean_atom_of_the_channel_faces": {"bonds_to_insulator_anions": 1.938, "bonds_to_insulator_cations": 0.25, "bonds_along_the_face": 0.0, "share_with_under_four_bonds": 0.062}, "largest_force_left_ev_angstrom": 0.182, "quench_ps": 13.8, "structure_from_learned_potential": {"lattice_angstrom": [[11.336, 0.0, 0.0], [0.0, 11.336, 0.0], [0.0, 0.0, 33.001]], "sites_fractional": [["Ga", 0.007, 0.9947, 0.437], ["Ga", 0.266, 0.2857, 0.4334], ["Ga", 0.0119, 0.5295, 0.4314], ["Ga", 0.2448, 0.7499, 0.4295], ["Ga", 0.478, 0.9744, 0.432], ["Ga", 0.7905, 0.3324, 0.4391], ["Ga", 0.4823, 0.4722, 0.4139], ["Ga", 0.7511, 0.7657, 0.4254], ["As", 0.1264, 0.3867, 0.3882], ["As", 0.3685, 0.1275, 0.392], ["As", 0.1225, 0.8783, 0.3861], ["As", 0.3729, 0.6298, 0.3847], ["As", 0.6418, 0.3709, 0.3834], ["As", 0.8776, 0.14, 0.3986], ["As", 0.618, 0.8806, 0.3848], ["As", 0.8779, 0.6349, 0.3854], ["Ga", 0.002, 0.2505, 0.3471], ["Ga", 0.2494, 0.004, 0.3446], ["Ga", 0.0021, 0.7543, 0.3425], ["Ga", 0.2492, 0.5001, 0.3424], ["Ga", 0.4975, 0.2432, 0.3443], ["Ga", 0.7546, 0.0084, 0.347], ["Ga", 0.5032, 0.7516, 0.3422], ["Ga", 0.7564, 0.5077, 0.342], ["As", 0.125, 0.125, 0.3006], ["As", 0.375, 0.375, 0.3006], ["As", 0.125, 0.625, 0.3006], ["As", 0.375, 0.875, 0.3006], ["As", 0.625, 0.125, 0.3006], ["As", 0.875, 0.375, 0.3006], ["As", 0.625, 0.625, 0.3006], ["As", 0.875, 0.875, 0.3006], ["Ga", 0.0, 0.0, 0.2576], ["Ga", 0.25, 0.25, 0.2576], ["Ga", 0.0, 0.5, 0.2576], ["Ga", 0.25, 0.75, 0.2576], ["Ga", 0.5, 0.0, 0.2576], ["Ga", 0.75, 0.25, 0.2576], ["Ga", 0.5, 0.5, 0.2576], ["Ga", 0.75, 0.75, 0.2576], ["As", 0.125, 0.375, 0.2147], ["As", 0.375, 0.125, 0.2147], ["As", 0.125, 0.875, 0.2147], ["As", 0.375, 0.625, 0.2147], ["As", 0.625, 0.375, 0.2147], ["As", 0.875, 0.125, 0.2147], ["As", 0.625, 0.875, 0.2147], ["As", 0.875, 0.625, 0.2147], ["Ga", 0.0, 0.25, 0.1718], ["Ga", 0.25, 0.0, 0.1718], ["Ga", 0.0, 0.75, 0.1718], ["Ga", 0.25, 0.5, 0.1718], ["Ga", 0.5, 0.25, 0.1718], ["Ga", 0.75, 0.0, 0.1718], ["Ga", 0.5, 0.75, 0.1718], ["Ga", 0.75, 0.5, 0.1718], ["As", 0.125, 0.125, 0.1288], ["As", 0.375, 0.375, 0.1288], ["As", 0.125, 0.625, 0.1288], ["As", 0.375, 0.875, 0.1288], ["As", 0.625, 0.125, 0.1288], ["As", 0.875, 0.375, 0.1288], ["As", 0.625, 0.625, 0.1288], ["As", 0.875, 0.875, 0.1288], ["Ga", 0.9984, 0.0019, 0.0851], ["Ga", 0.2492, 0.2491, 0.0836], ["Ga", 0.0066, 0.4957, 0.083], ["Ga", 0.2449, 0.7564, 0.0877], ["Ga", 0.5092, 0.9856, 0.0843], ["Ga", 0.7512, 0.2506, 0.0875], ["Ga", 0.5089, 0.4936, 0.0867], ["Ga", 0.7527, 0.7488, 0.0818], ["As", 0.143, 0.3842, 0.0374], ["As", 0.3707, 0.1021, 0.0438], ["As", 0.131, 0.8802, 0.038], ["As", 0.3806, 0.6301, 0.0515], ["As", 0.6314, 0.3679, 0.0414], ["As", 0.8728, 0.1311, 0.0442], ["As", 0.6275, 0.8639, 0.0354], ["As", 0.8743, 0.6088, 0.0349], ["Ga", 0.9859, 0.2745, 0.0021], ["Ga", 0.2961, 0.9617, 0.99], ["Ga", 0.0485, 0.7048, 0.0063], ["Ga", 0.2912, 0.533, 0.9951], ["Ga", 0.5158, 0.2105, 0.0071], ["Ga", 0.724, 0.0323, 0.9991], ["Ga", 0.4619, 0.7378, 0.9949], ["Ga", 0.7781, 0.4432, 0.9896], ["Er", 0.1216, 0.2257, 0.7444], ["O", 0.4075, 0.6541, 0.6197], ["O", 0.6582, 0.6628, 0.4587], ["Sc", 0.2756, 0.2143, 0.9448], ["O", 0.8636, 0.6536, 0.5171], ["N", 0.1989, 0.2941, 0.8977], ["O", 0.4533, 0.0294, 0.8387], ["Sc", 0.5779, 0.2533, 0.5852], ["Er", 0.6286, 0.0976, 0.8217], ["Sc", 0.8088, 0.4199, 0.8999], ["O", 0.6607, 0.0151, 0.8819], ["Sc", 0.0452, 0.1065, 0.8311], ["O", 0.9183, 0.3665, 0.6257], ["Er", 0.3373, 0.2095, 0.8445], ["N", 0.0872, 0.458, 0.5441], ["N", 0.7584, 0.4966, 0.8438], ["O", 0.3174, 0.8595, 0.8823], ["Er", 0.8016, 0.8529, 0.642], ["Er", 0.3979, 0.3587, 0.7627], ["Er", 0.0022, 0.0286, 0.5522], ["Sc", 0.5939, 0.3342, 0.6725], ["O", 0.2139, 0.0658, 0.8441], ["O", 0.5024, 0.4321, 0.8809], ["N", 0.1271, 0.6419, 0.4575], ["Er", 0.466, 0.9829, 0.9069], ["Sc", 0.5257, 0.7787, 0.6551], ["N", 0.2093, 0.1088, 0.6842], ["O", 0.7868, 0.2314, 0.7978], ["O", 0.6763, 0.3676, 0.4806], ["O", 0.5167, 0.2527, 0.8091], ["O", 0.1985, 0.3062, 0.4851], ["Er", 0.2254, 0.5116, 0.4984], ["Er", 0.9979, 0.7848, 0.4905], ["Er", 0.8403, 0.112, 0.7481], ["Sc", 0.7497, 0.761, 0.551], ["Sc", 0.6105, 0.8577, 0.7439], ["O", 0.159, 0.627, 0.9761], ["O", 0.2292, 0.418, 0.7285], ["N", 0.9213, 0.1892, 0.6916], ["Sc", 0.0772, 0.7126, 0.6699], ["N", 0.6235, 0.1341, 0.9674], ["O", 0.1578, 0.8513, 0.6388], ["N", 0.6095, 0.9079, 0.6158], ["Er", 0.3257, 0.5275, 0.6741], ["Sc", 0.8736, 0.7145, 0.7311], ["N", 0.0128, 0.0628, 0.771], ["Er", 0.902, 0.3926, 0.6937], ["Sc", 0.3299, 0.2091, 0.6517], ["Er", 0.993, 0.6213, 0.5708], ["O", 0.0194, 0.7104, 0.7681], ["O", 0.9945, 0.3855, 0.7495], ["O", 0.8953, 0.1453, 0.5175], ["N", 0.9034, 0.4333, 0.4641], ["Er", 0.7495, 0.0169, 0.4982], ["Sc", 0.7407, 0.5391, 0.4927], ["Er", 0.3011, 0.223, 0.5491], ["Er", 0.4823, 0.5203, 0.5728], ["O", 0.9713, 0.3916, 0.8765], ["Er", 0.5532, 0.2905, 0.9277], ["N", 0.7193, 0.4441, 0.6943], ["N", 0.7131, 0.7139, 0.7658], ["O", 0.4701, 0.4298, 0.7045], ["N", 0.5352, 0.5158, 0.7943], ["N", 0.1089, 0.864, 0.83], ["N", 0.5941, 0.4174, 0.6163], ["Sc", 0.6145, 0.3849, 0.8331], ["Er", 0.1035, 0.3809, 0.6048], ["Sc", 0.1559, 0.9435, 0.8862], ["O", 0.2242, 0.5965, 0.8718], ["N", 0.6839, 0.7164, 0.6765], ["O", 0.445, 0.6743, 0.7042], ["O", 0.3993, 0.3812, 0.4505], ["N", 0.4096, 0.6008, 0.9565], ["Sc", 0.6595, 0.6369, 0.8209], ["N", 0.89, 0.3491, 0.9608], ["Er", 0.2539, 0.7526, 0.5896], ["N", 0.9545, 0.8501, 0.6944], ["O", 0.683, 0.4832, 0.9421], ["Sc", 0.2773, 0.9502, 0.4985], ["Sc", 0.028, 0.2622, 0.9155], ["O", 0.2906, 0.683, 0.7982], ["Er", 0.4959, 0.736, 0.4984], ["O", 0.0687, 0.5209, 0.8099], ["N", 0.3727, 0.8507, 0.4558], ["O", 0.8543, 0.8765, 0.452], ["Sc", 0.3946, 0.5639, 0.835], ["Sc", 0.5554, 0.054, 0.6499], ["Er", 0.3565, 0.0425, 0.7256], ["O", 0.4222, 0.1713, 0.904], ["O", 0.2039, 0.653, 0.7079], ["O", 0.6811, 0.0057, 0.7643], ["O", 0.0837, 0.2701, 0.8154], ["O", 0.8639, 0.8975, 0.5372], ["O", 0.6218, 0.8693, 0.5203], ["O", 0.4121, 0.3029, 0.9734], ["Er", 0.9122, 0.3853, 0.8113], ["Sc", 0.0123, 0.0098, 0.9522], ["O", 0.5022, 0.9278, 0.6924], ["Sc", 0.5433, 0.5716, 0.9156], ["O", 0.6804, 0.1839, 0.6382], ["O", 0.3053, 0.1838, 0.7679], ["O", 0.0828, 0.1781, 0.9684], ["O", 0.1072, 0.2061, 0.5665], ["Er", 0.5045, 0.9883, 0.5588], ["N", 0.8363, 0.7007, 0.6028], ["Sc", 0.1565, 0.423, 0.8556], ["O", 0.2496, 0.037, 0.941], ["O", 0.2832, 0.3711, 0.6299], ["O", 0.5268, 0.6687, 0.8648], ["O", 0.9444, 0.028, 0.6197], ["O", 0.1017, 0.7595, 0.5475], ["N", 0.0885, 0.9683, 0.4868], ["O", 0.4596, 0.3387, 0.5438], ["O", 0.5958, 0.0665, 0.458], ["O", 0.2347, 0.899, 0.7491], ["Er", 0.3218, 0.9039, 0.8179], ["O", 0.6265, 0.6126, 0.5395], ["O", 0.7128, 0.2693, 0.8861], ["O", 0.0918, 0.8536, 0.9336], ["Sc", 0.329, 0.7451, 0.7425], ["O", 0.6291, 0.1402, 0.539], ["O", 0.3101, 0.407, 0.8216], ["O", 0.3651, 0.6096, 0.5265], ["O", 0.4679, 0.1817, 0.6898], ["Er", 0.6023, 0.5734, 0.7282], ["Sc", 0.0976, 0.536, 0.7477], ["Sc", 0.0675, 0.9922, 0.667], ["N", 0.3946, 0.8553, 0.9634], ["O", 0.1281, 0.5998, 0.6222], ["Er", 0.5294, 0.2292, 0.4873], ["Er", 0.7356, 0.5553, 0.6367], ["Sc", 0.8638, 0.1851, 0.6358], ["Sc", 0.066, 0.8889, 0.7693], ["Sc", 0.1259, 0.6854, 0.8261], ["O", 0.9678, 0.5835, 0.6994], ["N", 0.9771, 0.0895, 0.8951], ["O", 0.3593, 0.8598, 0.5461], ["N", 0.375, 0.0958, 0.5097], ["Er", 0.2617, 0.7198, 0.9268], ["N", 0.4386, 0.1393, 0.6047], ["Er", 0.0132, 0.3032, 0.5087], ["O", 0.8382, 0.9977, 0.959], ["O", 0.4547, 0.8556, 0.7699], ["Sc", 0.7751, 0.1019, 0.9136]]}, "structure_after_r2scan": {"lattice_angstrom": [[11.336, 0.0, 0.0], [0.0, 11.336, 0.0], [0.0, 0.0, 33.001]], "sites_fractional": [["Ga", 0.9905, 0.982, 0.4404], ["Ga", 0.2594, 0.2902, 0.4368], ["Ga", 0.0024, 0.5243, 0.4313], ["Ga", 0.235, 0.745, 0.4311], ["Ga", 0.4653, 0.9697, 0.4345], ["Ga", 0.7816, 0.3232, 0.4395], ["Ga", 0.4793, 0.4629, 0.4152], ["Ga", 0.744, 0.7625, 0.4256], ["As", 0.1227, 0.3855, 0.3889], ["As", 0.3595, 0.1253, 0.3938], ["As", 0.1169, 0.8775, 0.3879], ["As", 0.3697, 0.6248, 0.3872], ["As", 0.6395, 0.3683, 0.383], ["As", 0.8742, 0.1355, 0.4001], ["As", 0.6106, 0.8806, 0.3862], ["As", 0.8721, 0.6332, 0.3854], ["Ga", 0.9996, 0.2472, 0.3478], ["Ga", 0.2461, 0.0015, 0.3453], ["Ga", 0.0005, 0.7528, 0.3431], ["Ga", 0.2474, 0.498, 0.3429], ["Ga", 0.4931, 0.2389, 0.3453], ["Ga", 0.7513, 0.0061, 0.3478], ["Ga", 0.5002, 0.7481, 0.3432], ["Ga", 0.7529, 0.5051, 0.3419], ["As", 0.125, 0.125, 0.3006], ["As", 0.375, 0.375, 0.3006], ["As", 0.125, 0.625, 0.3006], ["As", 0.375, 0.875, 0.3006], ["As", 0.625, 0.125, 0.3006], ["As", 0.875, 0.375, 0.3006], ["As", 0.625, 0.625, 0.3006], ["As", 0.875, 0.875, 0.3006], ["Ga", 0.0, 0.0, 0.2576], ["Ga", 0.25, 0.25, 0.2576], ["Ga", 0.0, 0.5, 0.2576], ["Ga", 0.25, 0.75, 0.2576], ["Ga", 0.5, 0.0, 0.2576], ["Ga", 0.75, 0.25, 0.2576], ["Ga", 0.5, 0.5, 0.2576], ["Ga", 0.75, 0.75, 0.2576], ["As", 0.125, 0.375, 0.2147], ["As", 0.375, 0.125, 0.2147], ["As", 0.125, 0.875, 0.2147], ["As", 0.375, 0.625, 0.2147], ["As", 0.625, 0.375, 0.2147], ["As", 0.875, 0.125, 0.2147], ["As", 0.625, 0.875, 0.2147], ["As", 0.875, 0.625, 0.2147], ["Ga", 0.0, 0.25, 0.1718], ["Ga", 0.25, 0.0, 0.1718], ["Ga", 0.0, 0.75, 0.1718], ["Ga", 0.25, 0.5, 0.1718], ["Ga", 0.5, 0.25, 0.1718], ["Ga", 0.75, 0.0, 0.1718], ["Ga", 0.5, 0.75, 0.1718], ["Ga", 0.75, 0.5, 0.1718], ["As", 0.125, 0.125, 0.1288], ["As", 0.375, 0.375, 0.1288], ["As", 0.125, 0.625, 0.1288], ["As", 0.375, 0.875, 0.1288], ["As", 0.625, 0.125, 0.1288], ["As", 0.875, 0.375, 0.1288], ["As", 0.625, 0.625, 0.1288], ["As", 0.875, 0.875, 0.1288], ["Ga", 0.998, 0.0025, 0.0849], ["Ga", 0.2495, 0.2483, 0.083], ["Ga", 0.0036, 0.5037, 0.0806], ["Ga", 0.2438, 0.7559, 0.0874], ["Ga", 0.5051, 0.9878, 0.0846], ["Ga", 0.7477, 0.2536, 0.0871], ["Ga", 0.5087, 0.494, 0.0868], ["Ga", 0.7546, 0.7476, 0.08], ["As", 0.1399, 0.3842, 0.037], ["As", 0.3669, 0.1003, 0.0428], ["As", 0.1287, 0.8778, 0.0388], ["As", 0.3777, 0.6274, 0.0516], ["As", 0.628, 0.3714, 0.0404], ["As", 0.869, 0.1308, 0.0444], ["As", 0.6199, 0.8639, 0.0363], ["As", 0.8795, 0.6193, 0.0299], ["Ga", 0.9797, 0.275, 0.0027], ["Ga", 0.2855, 0.9508, 0.9906], ["Ga", 0.044, 0.7347, 0.9903], ["Ga", 0.2816, 0.5299, 0.9963], ["Ga", 0.5084, 0.2164, 0.0072], ["Ga", 0.7115, 0.0354, 0.0019], ["Ga", 0.4572, 0.7304, 0.9943], ["Ga", 0.7761, 0.4485, 0.9892], ["Er", 0.0972, 0.2073, 0.7487], ["O", 0.3825, 0.6374, 0.6201], ["O", 0.6508, 0.6581, 0.4594], ["Sc", 0.2591, 0.2005, 0.9452], ["O", 0.849, 0.6455, 0.5188], ["N", 0.1819, 0.2805, 0.8978], ["O", 0.4228, 0.0106, 0.8391], ["Sc", 0.5552, 0.2427, 0.5864], ["Er", 0.5913, 0.0748, 0.8238], ["Sc", 0.7929, 0.4085, 0.9003], ["O", 0.6241, 0.0093, 0.8849], ["Sc", 0.0252, 0.0937, 0.8352], ["O", 0.9027, 0.3379, 0.6308], ["Er", 0.312, 0.191, 0.8439], ["N", 0.0492, 0.4435, 0.547], ["N", 0.7436, 0.4818, 0.8433], ["O", 0.2925, 0.8429, 0.8831], ["Er", 0.7732, 0.8357, 0.6432], ["Er", 0.3755, 0.3382, 0.7629], ["Er", 0.9824, 0.0291, 0.5526], ["Sc", 0.5698, 0.3234, 0.6733], ["O", 0.1908, 0.0448, 0.8478], ["O", 0.4904, 0.4194, 0.8802], ["N", 0.1101, 0.6423, 0.4579], ["Er", 0.4318, 0.9697, 0.9068], ["Sc", 0.4977, 0.7669, 0.6557], ["N", 0.1803, 0.0894, 0.6861], ["O", 0.7505, 0.2359, 0.8004], ["O", 0.6671, 0.3554, 0.4813], ["O", 0.4907, 0.2323, 0.8116], ["O", 0.1881, 0.3186, 0.4882], ["Er", 0.1857, 0.5337, 0.5074], ["Er", 0.983, 0.7738, 0.4935], ["Er", 0.8075, 0.1068, 0.7549], ["Sc", 0.7325, 0.7493, 0.5515], ["Sc", 0.5824, 0.8456, 0.7444], ["O", 0.1605, 0.6289, 0.9739], ["O", 0.2094, 0.4014, 0.7305], ["N", 0.8637, 0.1755, 0.6968], ["Sc", 0.0506, 0.6887, 0.6695], ["N", 0.617, 0.1399, 0.9684], ["O", 0.1318, 0.8266, 0.6366], ["N", 0.5829, 0.8974, 0.6173], ["Er", 0.3019, 0.51, 0.6756], ["Sc", 0.8494, 0.6983, 0.7315], ["N", 0.9815, 0.0511, 0.7755], ["Er", 0.8725, 0.3741, 0.6958], ["Sc", 0.299, 0.1926, 0.6526], ["Er", 0.9681, 0.603, 0.5734], ["O", 0.9949, 0.6969, 0.7693], ["O", 0.9723, 0.3642, 0.7501], ["O", 0.8777, 0.1396, 0.5177], ["N", 0.8936, 0.4278, 0.4644], ["Er", 0.7308, 0.009, 0.502], ["Sc", 0.7316, 0.5282, 0.4921], ["Er", 0.2851, 0.2193, 0.5479], ["Er", 0.4669, 0.512, 0.5719], ["O", 0.9553, 0.3766, 0.8758], ["Er", 0.5275, 0.2776, 0.9245], ["N", 0.6937, 0.4356, 0.6953], ["N", 0.685, 0.7014, 0.7654], ["O", 0.4452, 0.4167, 0.7056], ["N", 0.5185, 0.4937, 0.7934], ["N", 0.0831, 0.8444, 0.8334], ["N", 0.572, 0.4113, 0.6177], ["Sc", 0.6105, 0.3584, 0.8299], ["Er", 0.0769, 0.3617, 0.6057], ["Sc", 0.1283, 0.9206, 0.8894], ["O", 0.2096, 0.5784, 0.8719], ["N", 0.656, 0.7057, 0.6772], ["O", 0.4193, 0.6603, 0.7051], ["O", 0.4066, 0.36, 0.45], ["N", 0.4079, 0.5886, 0.9566], ["Sc", 0.6403, 0.6178, 0.8199], ["N", 0.884, 0.347, 0.961], ["Er", 0.2375, 0.7361, 0.589], ["N", 0.9288, 0.829, 0.6928], ["O", 0.6795, 0.4856, 0.9419], ["Sc", 0.262, 0.9452, 0.5007], ["Sc", 0.0111, 0.2527, 0.9168], ["O", 0.2711, 0.6696, 0.7987], ["Er", 0.491, 0.7202, 0.4957], ["O", 0.0493, 0.5037, 0.8094], ["N", 0.3633, 0.8433, 0.4595], ["O", 0.8454, 0.8711, 0.4547], ["Sc", 0.3821, 0.5407, 0.835], ["Sc", 0.5256, 0.0437, 0.6507], ["Er", 0.3271, 0.0266, 0.7266], ["O", 0.4, 0.1585, 0.9031], ["O", 0.1792, 0.6346, 0.7081], ["O", 0.6547, 0.9925, 0.7674], ["O", 0.0673, 0.254, 0.816], ["O", 0.8477, 0.8895, 0.5403], ["O", 0.6003, 0.8577, 0.5221], ["O", 0.398, 0.2943, 0.9719], ["Er", 0.8972, 0.3733, 0.8124], ["Sc", 0.9883, 0.0083, 0.9556], ["O", 0.4704, 0.9155, 0.6932], ["Sc", 0.5373, 0.5586, 0.9141], ["O", 0.6484, 0.1746, 0.6387], ["O", 0.2802, 0.1658, 0.7697], ["O", 0.072, 0.1712, 0.9695], ["O", 0.0942, 0.1964, 0.5655], ["Er", 0.4822, 0.9777, 0.5599], ["N", 0.8112, 0.6867, 0.6045], ["Sc", 0.1402, 0.4068, 0.8556], ["O", 0.2357, 0.0207, 0.9409], ["O", 0.2511, 0.3559, 0.6337], ["O", 0.5079, 0.6538, 0.8633], ["O", 0.9276, 0.0201, 0.6205], ["O", 0.0993, 0.7034, 0.5436], ["N", 0.0724, 0.9555, 0.4916], ["O", 0.4442, 0.331, 0.5448], ["O", 0.5841, 0.0581, 0.4615], ["O", 0.2053, 0.8861, 0.7521], ["Er", 0.2935, 0.8862, 0.8189], ["O", 0.6091, 0.6001, 0.5385], ["O", 0.6948, 0.2595, 0.8878], ["O", 0.0572, 0.8373, 0.9423], ["Sc", 0.3018, 0.7323, 0.7431], ["O", 0.6118, 0.1274, 0.5415], ["O", 0.2922, 0.3862, 0.8214], ["O", 0.3489, 0.6095, 0.5285], ["O", 0.4351, 0.1669, 0.6915], ["Er", 0.5741, 0.5607, 0.7285], ["Sc", 0.0744, 0.5167, 0.7474], ["Sc", 0.0456, 0.9652, 0.6649], ["N", 0.3858, 0.8456, 0.9632], ["O", 0.0953, 0.5735, 0.6237], ["Er", 0.5178, 0.2214, 0.4889], ["Er", 0.7078, 0.5467, 0.6394], ["Sc", 0.8328, 0.167, 0.6391], ["Sc", 0.0368, 0.8761, 0.7724], ["Sc", 0.1079, 0.6664, 0.8262], ["O", 0.9418, 0.5641, 0.7014], ["N", 0.9632, 0.0769, 0.8979], ["O", 0.3225, 0.8683, 0.553], ["N", 0.3609, 0.0922, 0.5101], ["Er", 0.2686, 0.6938, 0.9246], ["N", 0.413, 0.1297, 0.605], ["Er", 0.0004, 0.2973, 0.5075], ["O", 0.8167, 0.9892, 0.9605], ["O", 0.4262, 0.8464, 0.7703], ["Sc", 0.741, 0.0943, 0.9174]]}, "definitions": "The barrier for holes is the channel's valence edge less the insulator's, and that for electrons is the insulator's conduction edge less the channel's. By our own rule, the glass's valence edge passes over one filled level for every 20 anions, which in oxides usually puts it 0.2 to 0.7 eV under the highest, and with nitrogen can put it further. Its conduction edge passes over up to as many empty levels that are spread over fewer than ten atoms.", "run_times": ["r²SCAN and HSE06 on the channel's crystal in our DFT code (8 atoms): 46 s on 16 vCPUs (Intel Xeon).", "melt, quench and vibrations of the glass with PET-MAD, 6 runs (106 atoms): 970 to 2,035 s each on 4 vCPUs (Intel Xeon).", "r²SCAN relaxation of the glass in our DFT code, 6 runs (106 atoms): 357 to 1,225 s each on 16 vCPUs (AMD EPYC, Intel Xeon).", "levels of the glass in our DFT code, once with HSE06 and twice with dielectric-dependent PBE0, 6 runs (106 atoms): 338 to 876 s each on 16 vCPUs (AMD EPYC, Intel Xeon).", "melt and quench of the insulator on the channel with PET-MAD, 10 runs (232 atoms): 722 to 2,014 s each on 16 vCPUs (AMD EPYC, Intel Xeon).", "r²SCAN relaxation of the stack in our DFT code, 10 runs (232 atoms): 380 to 943 s each on 16 vCPUs (AMD EPYC, Intel Xeon)."]}